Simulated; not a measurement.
{"film": "amorphous In–Zn oxide (In:Zn = 1:5)", "defect": "one added H", "series": "Added H atoms in amorphous In–Zn oxide (In:Zn = 1:5), from site to site", "method": "Plane-wave PAW DFT in our DFT code, at the one k-point (¼, ¼, ¼) and at the film's own fixed lattice. r²SCAN found the structures, with the middle of a smooth cutoff at 330 eV in the searches and then at 540 eV. HSE06, DD-PBE0 and HISS are single points at those structures, at 510 eV. DD-PBE0 has 1/ε∞ = 0.253 of exact exchange, by the film's calculated ε∞, and HISS is a double range-separated hybrid. An even number of electrons was relaxed without spin, and then tested for a lower magnetic state in r²SCAN, but in the hybrids only at saddles with a narrow gap. \"HSE06, relaxed\" is no single point, but has each structure converged again in HSE06. At each charge DFT relaxed starting structures about the site, and for a full shell that stayed there a learned potential proposed more. The lowest form at the site was taken, which needn't be the lowest in the cell. Where hops were searched, it then settled, step by step, into any lower minimum that it reaches with its electrons kept, either over less than 0.2 eV or, if that minimum is no hop away, by a way no higher than its lowest hop. Values are for the settled form unless they say otherwise. H was searched throughout one sphere, of radius 3.5 Å about an O, so its forms lie at different places. At +1 it's a hydroxyl. At −1 it was searched as H⁻ on metal, and separately as a hydroxyl beside two electrons that metals trap within 4.2 Å of the H, and a level takes the lower of those in each method unless it says otherwise. That second search mostly began by drawing two metals together as the O between them made way. It had no learned potential, hops or settling, so how fast its form arises is unknown, and charge 0 wasn't started from it. A hop moves an O or H by over 1.5 Å to another site, or changes what an H is bonded to. It keeps any trapped electrons at every minimum and saddle on its way, and in r²SCAN has a barrier back of at least 0.15 eV. Its barrier is r²SCAN's highest saddle over the start, with no zero-point energy or correction for images. Where it has several, those within 0.1 eV of that one were tested too, and some lower ones, as where its prefactor is large. Its rate adds the waiting time over any of them that lengthens the wait by a quarter or more in some method. An untested one may still be the slowest. A rate is along that one way, and counts no time in any minimum but the start. A hop's end may fall further. A single hop may be undone, so these aren't the activation energies of diffusion. Climbing-image nudged elastic bands (NEBs) ran towards the likeliest neighbouring minima. A saddle was sought at each hump, and any that converged was relaxed down both sides, until saddles, or NEBs with no hump, joined the two ends, or a few rounds had run. The lowest hops found are given, with each sort of end in turn. Rates are from harmonic transition-state theory with quantum modes and no thermal expansion, times Skodje and Truhlar's tunnelling factor for a parabolic barrier. A prefactor is one saddle's rate divided by exp(−barrier/kT), so it includes the zero-point energy, which the barrier leaves out. Every method's rate has r²SCAN's prefactor, in which any other mode within 15 cm⁻¹ of zero counts as 15. The modes are the whole cell's, at the lower cutoff. Structures and charges are r²SCAN's. In, Ga and Zn count as bonded to O within 2.65, 2.35 and 2.5 Å, and to H within 2.45, 2.2 and 2.25. A bond to O is broken or made if it passes that by 0.15 Å on both sides. Coordinates are in Å from the O, the vacant site, the H or the middle of two H.", "film's_making": "The film is modelled by 6 cubic, periodic and stoichiometric cells of 150 atoms, with no surface and no hydrogen of their own. A learned potential cooled each from a melt, at 30 K/ps from 1,900 to 700 K, at no pressure. Most compositions were cooled more slowly, but those like this one then tend to crystallise. 2 more of this film's cells were dropped for beginning to crystallise. r²SCAN relaxed the cells to zero pressure, though a cube keeps a shear stress of about 1 GPa, and aged them: it put a vacancy (neutral, and +2) or a proton at each O, or a hydride beside each metal atom, relaxed, undid that and relaxed again, and kept any form that was over 0.04 eV lower with no O–O or metal–metal bond. A wider search can still find lower ones. A sputtered or ALD film isn't made so, and its structure may differ.", "known_errors": "At 34 sites r²SCAN's search was repeated with twice the effort and another seed. Of their 50 lowest barriers, 37 stayed within 0.05 eV. The rest moved by a median of 24%, and three several-fold, mostly as the defect began in another form. At the full cutoff and with opposite finite differences, 12 hops' r²SCAN prefactors moved by 0.08 of a decade (root mean square; 20%), but the harmonic approximation itself wasn't tested. Converged again in cells eight times as large, in r²SCAN at the lower cutoff, 61 barriers moved by 0.10 eV (root mean square; 12% of their mean), and most where the defect rearranges the film widely. Nine more had saddles whose filled level lay over r²SCAN's conduction edge or within 0.3 eV of it, and at least four of those ionised. Even with their electrons kept at the defect, the nine fell by 25% on average (17% in HSE06 at those structures), and two by over 75%. At the same structures, 31 r²SCAN barriers differed in VASP by 0.05 eV (root mean square; 6%). Against the RPA at the same structures, 36 barriers of defects with H were on average 12% lower in r²SCAN, and 7 to 8% in HSE06 and DD-PBE0, while HISS's scattered by 12%. For 24 of bare vacancies, the root mean square difference was 5% in HSE06 and DD-PBE0, 10% in r²SCAN and 14% in HISS. ", "lab_check": "We found no measurement of single hops in a film, or of H⁻'s, so only H⁺'s long-range diffusion was tested. For H⁺ in crystalline In₂O₃, HSE06's diffusivity at 450 °C was 6 times the measured one, within our bar of 30 times, but its activation energy was 44% (0.21 eV) too high, which misses our bar of 25%. In amorphous InGaZnO₄, HSE06's diffusivity (a geometric mean of eight cells) was off from four measured ones by a factor of 12 (from the logarithms' root mean square), within the bar of 30, being about 12 times too low at 100 °C and 19 times too high at 400. Its activation energy was 54% (0.44 eV) over the slope through those four, which misses the bar of 25%, and the other methods' were 46 to 68% over. The search was widened after the first comparison, in which HSE06 had a factor of 14 and 61%. The four are from one study, by way of a later paper's figure, of films rich in H whose ratio we took to be 1:1:1, and don't lie on one line: deuterium's slope up to 200 °C is 0.89 eV, and H's from 300 °C is 1.29. In crystalline ZnO, where we set no bar as measured slopes disagree, HSE06's diffusivity at 300 °C was about 85 times two measured ones, which traps may lower. Models of films' anneals and transistors' drift that were built on like calculations have missed their tests against measurements.", "cell": {"atoms": "In12 Zn60 O78", "side_Å": 12.29, "film's_density_g/cm³": 5.92}, "site": "cell 4, site 115, an O that was chosen at random, apart from its cell's others", "charges": [{"charge": "+1", "start": {"hydrogen_is": "a hydroxyl", "hydrogen": [{"nearest_O_Å": 0.979, "next_O_Å": 2.02, "between_those_O_Å": 2.87, "nearest_O's_metals": "Zn at 2.04 Å (4 O), Zn at 2.05 Å (4 O), In at 2.14 Å (5 O)", "Bader_charge_e": 0.62}]}, "search": "15 relaxations at neighbouring places, 30 NEBs and 32 saddles, after pooling with another search in this cell", "hops": [{"hop": "the proton moves to another O", "saddles_on_the_way": 1, "H_moves_Å": [1.17], "film's_change": {"furthest_move": "In by 0.37 Å"}, "saddle": {"its_unstable_mode_moves_most": "H", "hydrogen": [{"nearest_O_Å": 1.198, "next_O_Å": 1.24, "between_those_O_Å": 2.38, "nearest_O's_metals": "Zn at 2.01 Å (4 O), Zn at 2.03 Å (4 O), In at 2.07 Å (5 O)", "Bader_charge_e": 0.62}], "atoms_within_3.5_Å_of_the_moving_H_xyz": "H 0.00 0.00 0.00; O 0.51 -0.98 0.46; O -0.45 0.72 -0.91; In 0.71 -1.39 -1.55; Zn 0.38 2.54 -0.33; O 1.22 1.83 1.42; Zn -2.29 1.44 -0.21; Zn -0.47 -2.22 1.70; Zn 2.03 -1.28 1.78; Zn -0.21 1.19 -2.87; O -3.17 -0.52 -0.90; Zn 2.99 1.37 0.70; O -1.33 3.20 0.44", "imaginary_wavenumber_cm⁻¹": 953}, "end": {"hydrogen_is": "a hydroxyl", "hydrogen": [{"nearest_O_Å": 1.005, "next_O_Å": 1.6, "between_those_O_Å": 2.56, "nearest_O's_metals": "Zn at 2.05 Å (4 O), Zn at 2.07 Å (5 O), Zn at 2.08 Å (5 O)", "Bader_charge_e": 0.63}]}, "end_over_the_start_eV": {"r²SCAN": 0.24, "HSE06": 0.17, "DD-PBE0": 0.17, "HISS": 0.1, "HSE06, relaxed": 0.17}, "barrier_eV": {"r²SCAN": 0.39, "HSE06": 0.36, "DD-PBE0": 0.37, "HISS": 0.38, "HSE06, relaxed": 0.36}, "barrier's_range_across_methods": {"eV": 0.04, "percent_of_their_mean": 9}, "zero-point_change_eV": -0.11, "rates": {"100 °C": {"prefactor_THz": 340.0, "log10_of_the_rate_per_second": {"r²SCAN": 9.2, "HSE06": 9.7, "DD-PBE0": 9.6, "HISS": 9.4, "HSE06, relaxed": 9.7}, "range_in_decades": 0.5, "H's_rate_over_D's": 3.6}, "250 °C": {"prefactor_THz": 120.0, "log10_of_the_rate_per_second": {"r²SCAN": 10.3, "HSE06": 10.6, "DD-PBE0": 10.5, "HISS": 10.4, "HSE06, relaxed": 10.6}, "range_in_decades": 0.3, "H's_rate_over_D's": 2.7}, "400 °C": {"prefactor_THz": 67.0, "log10_of_the_rate_per_second": {"r²SCAN": 10.9, "HSE06": 11.1, "DD-PBE0": 11.1, "HISS": 11.0, "HSE06, relaxed": 11.1}, "range_in_decades": 0.3, "H's_rate_over_D's": 2.2}}}, {"hop": "the proton moves to another O", "saddles_on_the_way": 1, "at_the_highest": "a rearrangement on the way", "H_moves_Å": [1.24], "film's_change": {"furthest_move": "O by 1.23 Å", "move_over_0.5_Å": "3 O and 1 Zn", "bonds_broken": "3 Zn–O", "bonds_made": "1 In–O and 2 Zn–O"}, "saddle": {"its_unstable_mode_moves_most": "O", "hydrogen": [{"nearest_O_Å": 0.976, "next_O_Å": 2.07, "between_those_O_Å": 2.96, "nearest_O's_metals": "Zn at 2.00 Å (5 O), Zn at 2.03 Å (4 O), Zn at 2.23 Å (4 O)", "Bader_charge_e": 0.59}], "moving_O's_metals": "Zn at 1.88 Å (4 O), Zn at 1.97 Å (4 O), Zn at 2.02 Å (4 O)", "atoms_within_3.5_Å_of_the_moving_O_xyz": "O 0.00 0.00 0.00; Zn 0.76 -0.90 1.46; Zn 0.97 1.55 -0.74; Zn -1.62 0.90 -0.80; O -0.26 1.03 -2.29; Zn 1.98 -1.15 -1.42; Zn -0.84 1.87 1.88; O 0.75 2.49 1.00; O 2.26 -1.73 0.35; O -1.24 -2.44 -1.18; O -1.90 2.45 0.28; In -0.91 -1.10 -2.87; O -0.54 -2.13 2.35; Zn -0.89 -3.11 0.60; O 2.16 0.03 2.54; O -2.85 -0.09 -1.94", "imaginary_wavenumber_cm⁻¹": 93}, "end": {"hydrogen_is": "a hydroxyl", "hydrogen": [{"nearest_O_Å": 0.974, "next_O_Å": 2.14, "between_those_O_Å": 3.02, "nearest_O's_metals": "Zn at 2.03 Å (4 O), Zn at 2.04 Å (5 O), Zn at 2.15 Å (4 O)", "Bader_charge_e": 0.59}]}, "end_over_the_start_eV": {"r²SCAN": 0.39, "HSE06": 0.42, "DD-PBE0": 0.42, "HISS": 0.45, "HSE06, relaxed": 0.42}, "barrier_eV": {"r²SCAN": 0.57, "HSE06": 0.62, "DD-PBE0": 0.62, "HISS": 0.68, "HSE06, relaxed": 0.62}, "barrier's_range_across_methods": {"eV": 0.11, "percent_of_their_mean": 17}, "zero-point_change_eV": -0.03, "rates": {"100 °C": {"prefactor_THz": 54.0, "log10_of_the_rate_per_second": {"r²SCAN": 6.0, "HSE06": 5.3, "DD-PBE0": 5.3, "HISS": 4.6, "HSE06, relaxed": 5.3}, "range_in_decades": 1.5, "H's_rate_over_D's": 1.0}, "250 °C": {"prefactor_THz": 51.0, "log10_of_the_rate_per_second": {"r²SCAN": 8.2, "HSE06": 7.7, "DD-PBE0": 7.7, "HISS": 7.2, "HSE06, relaxed": 7.7}, "range_in_decades": 1.0, "H's_rate_over_D's": 1.0}, "400 °C": {"prefactor_THz": 50.0, "log10_of_the_rate_per_second": {"r²SCAN": 9.4, "HSE06": 9.0, "DD-PBE0": 9.0, "HISS": 8.6, "HSE06, relaxed": 9.0}, "range_in_decades": 0.8, "H's_rate_over_D's": 1.0}}}, {"hop": "the proton moves to another O", "saddles_on_the_way": 3, "H_moves_Å": [4.14], "film's_change": {"furthest_move": "O by 1.13 Å", "move_over_0.5_Å": "3 O and 1 Zn", "bonds_broken": "2 Zn–O", "bonds_made": "1 In–O and 2 Zn–O"}, "saddle": {"its_unstable_mode_moves_most": "H", "hydrogen": [{"nearest_O_Å": 1.08, "next_O_Å": 1.36, "between_those_O_Å": 2.37, "nearest_O's_metals": "Zn at 1.99 Å (3 O), In at 2.09 Å (5 O), Zn at 2.10 Å (4 O)", "Bader_charge_e": 0.6}], "atoms_within_3.5_Å_of_the_moving_H_xyz": "H 0.00 0.00 0.00; O -0.34 0.88 -0.52; O 0.61 -0.62 1.04; Zn 1.13 1.29 0.93; Zn -2.05 0.75 0.48; In -0.90 -1.88 -1.40; Zn 2.06 -1.65 0.13; O -2.68 -0.68 -0.55; In -0.45 1.38 -2.55; O 1.14 -2.41 -1.49; Zn 0.84 -1.47 2.79; O -1.23 -3.02 0.39; O -1.98 1.90 1.88; O 2.57 2.16 0.05; O 0.70 1.95 2.65; O -1.11 -0.61 -3.13; O 1.56 0.74 -2.95; O 3.25 -0.65 -1.07", "imaginary_wavenumber_cm⁻¹": 251}, "end": {"hydrogen_is": "a hydroxyl", "hydrogen": [{"nearest_O_Å": 0.985, "next_O_Å": 1.76, "between_those_O_Å": 2.71, "nearest_O's_metals": "Zn at 1.96 Å (4 O), Zn at 2.02 Å (4 O), Zn at 2.18 Å (4 O)", "Bader_charge_e": 0.6}]}, "end_over_the_start_eV": {"r²SCAN": 0.07, "HSE06": 0.05, "DD-PBE0": 0.05, "HISS": 0.03, "HSE06, relaxed": 0.04}, "barrier_eV": {"r²SCAN": 1.03, "HSE06": 1.03, "DD-PBE0": 1.03, "HISS": 1.04, "HSE06, relaxed": 1.03}, "barrier's_range_across_methods": {"eV": 0.01, "percent_of_their_mean": 1}, "zero-point_change_eV": -0.07, "other_saddles_that_slow_it": [{"over_r²SCAN's_highest_eV": {"r²SCAN": -0.03, "HSE06": -0.01, "DD-PBE0": -0.01, "HISS": 0.04}, "imaginary_wavenumber_cm⁻¹": 298, "zero-point_change_eV": -0.03, "prefactor_THz": {"100 °C": 71.0, "250 °C": 72.0, "400 °C": 74.0}}, {"over_r²SCAN's_highest_eV": {"r²SCAN": -0.04, "HSE06": -0.03, "DD-PBE0": -0.03, "HISS": 0.01}, "imaginary_wavenumber_cm⁻¹": 114, "zero-point_change_eV": 0.0, "prefactor_THz": {"100 °C": 9.5, "250 °C": 11.0, "400 °C": 11.0}}], "rates": {"100 °C": {"prefactor_THz": 220.0, "log10_of_the_rate_per_second": {"r²SCAN": -0.5, "HSE06": -0.7, "DD-PBE0": -0.7, "HISS": -1.3, "HSE06, relaxed": -0.7}, "range_in_decades": 0.8, "H's_rate_over_D's": 1.2}, "250 °C": {"prefactor_THz": 120.0, "log10_of_the_rate_per_second": {"r²SCAN": 3.3, "HSE06": 3.2, "DD-PBE0": 3.2, "HISS": 2.8, "HSE06, relaxed": 3.2}, "range_in_decades": 0.5, "H's_rate_over_D's": 1.1}, "400 °C": {"prefactor_THz": 82.0, "log10_of_the_rate_per_second": {"r²SCAN": 5.5, "HSE06": 5.4, "DD-PBE0": 5.4, "HISS": 5.1, "HSE06, relaxed": 5.4}, "range_in_decades": 0.4, "H's_rate_over_D's": 1.1}}, "notes": ["Its rates, and H's over D's (in r²SCAN), count the other saddles given too, while the barrier and the prefactor beside them are those of r²SCAN's highest alone. A height over it is from single points at both saddles, as the search left them, with spin tested only at a narrow gap. Relaxed HSE06 takes HSE06's."]}]}, {"charge": "−1", "start": {"hydrogen_is": "H on metal", "hydrogen": [{"nearest_O_Å": 2.266, "its_metals": "Zn at 1.61 Å (3 O), Zn at 1.66 Å (3 O)", "Bader_charge_e": -0.44}]}, "search": "22 relaxations at neighbouring places, 13 NEBs and 16 saddles", "ionising": "It can give electrons to the conduction band, as it becomes a hydroxyl. In r²SCAN the lowest such way found has its top 0.85 eV over the start. That is only an upper bound, and has no rate, since the band lies well over its true edge at this k-point. That way is lower than any hop that was found at this charge, so in r²SCAN it would probably ionise first.", "hops": [{"hop": "H moves among the metals", "saddles_on_the_way": 1, "H_moves_Å": [2.76], "film's_change": {"furthest_move": "O by 0.68 Å", "move_over_0.5_Å": "1 O and 1 Zn", "bonds_made": "1 Zn–O"}, "saddle": {"its_unstable_mode_moves_most": "H", "hydrogen": [{"nearest_O_Å": 2.298, "its_metals": "Zn at 1.65 Å (3 O), Zn at 1.76 Å (4 O)", "Bader_charge_e": -0.39}], "atoms_within_3.5_Å_of_the_moving_H_xyz": "H 0.00 0.00 0.00; Zn -1.04 -0.99 -0.83; Zn 0.11 -0.42 1.70; O -0.02 0.05 -2.30; O 0.76 1.47 1.61; O -1.33 -1.72 1.03; Zn 1.82 -0.38 -2.09; Zn -2.41 1.64 0.02; O -0.92 2.69 -0.79; Zn 0.71 2.95 0.36; O 1.96 -0.99 2.16; Zn 2.10 -2.23 0.72; Zn -0.42 1.93 -2.53; O -1.20 0.15 3.14; O 2.54 -2.00 -1.14", "imaginary_wavenumber_cm⁻¹": 463}, "end": {"hydrogen_is": "H on metal", "hydrogen": [{"nearest_O_Å": 2.459, "its_metals": "Zn at 1.77 Å (3 O), Zn at 1.85 Å (4 O), Zn at 2.12 Å (4 O), Zn at 2.15 Å (4 O)", "Bader_charge_e": -0.47}]}, "end_over_the_start_eV": {"r²SCAN": 0.47, "HSE06": 0.48, "DD-PBE0": 0.49, "HISS": 0.58, "HSE06, relaxed": 0.49}, "barrier_eV": {"r²SCAN": 0.99, "HSE06": 1.05, "DD-PBE0": 1.06, "HISS": 1.14, "HSE06, relaxed": 1.03}, "barrier's_range_across_methods": {"eV": 0.14, "percent_of_their_mean": 14}, "zero-point_change_eV": -0.04, "rates": {"100 °C": {"prefactor_THz": 32.0, "log10_of_the_rate_per_second": {"HSE06": -0.7, "DD-PBE0": -0.8, "HISS": -1.9, "HSE06, relaxed": -0.4}, "range_in_decades": 1.5, "H's_rate_over_D's": 1.8}, "250 °C": {"prefactor_THz": 25.0, "log10_of_the_rate_per_second": {"HSE06": 3.3, "DD-PBE0": 3.2, "HISS": 2.4, "HSE06, relaxed": 3.5}, "range_in_decades": 1.0, "H's_rate_over_D's": 1.6}, "400 °C": {"prefactor_THz": 22.0, "log10_of_the_rate_per_second": {"HSE06": 5.5, "DD-PBE0": 5.4, "HISS": 4.8, "HSE06, relaxed": 5.6}, "range_in_decades": 0.8, "H's_rate_over_D's": 1.5}}, "notes": ["At the saddle, in r²SCAN, the highest filled level lies over the conduction edge or within 0.3 eV of it, so in a larger cell the band may take its electrons.", "At the end, in r²SCAN, the highest filled level lies over the conduction edge or within 0.3 eV of it, so in a larger cell the band may take its electrons."]}, {"hop": "H moves among the metals", "saddles_on_the_way": 1, "H_moves_Å": [3.72], "film's_change": {"furthest_move": "Zn by 0.70 Å", "move_over_0.5_Å": "2 Zn and 1 O", "bonds_broken": "1 Zn–O", "bonds_made": "1 Zn–O"}, "saddle": {"its_unstable_mode_moves_most": "H", "hydrogen": [{"nearest_O_Å": 2.378, "its_metals": "Zn at 1.56 Å (2 O), In at 1.98 Å (5 O)", "Bader_charge_e": -0.39}], "atoms_within_3.5_Å_of_the_moving_H_xyz": "H 0.00 0.00 0.00; Zn 1.55 0.17 0.07; In -1.35 -0.03 -1.44; O -2.02 -1.24 0.24; O -1.04 2.19 -0.79; O 1.67 -0.45 1.89; O -1.07 1.44 1.85; O 0.28 -0.82 -2.47; Zn 0.05 0.28 2.83; Zn 0.10 2.76 0.72; O 2.53 1.05 -1.27; Zn -1.62 -1.88 2.03; Zn -2.48 2.16 0.60; Zn 1.53 0.56 -2.96; Zn 0.80 -2.62 -2.02", "imaginary_wavenumber_cm⁻¹": 76}, "end": {"hydrogen_is": "H on metal", "hydrogen": [{"nearest_O_Å": 2.394, "its_metals": "Zn at 1.72 Å (3 O), Zn at 1.78 Å (3 O), Zn at 1.81 Å (4 O)", "Bader_charge_e": -0.46}]}, "end_over_the_start_eV": {"r²SCAN": 0.22, "HSE06": 0.2, "DD-PBE0": 0.2, "HISS": 0.17, "HSE06, relaxed": 0.19}, "barrier_eV": {"r²SCAN": 1.08, "HSE06": 1.06, "DD-PBE0": 1.06, "HISS": 1.07, "HSE06, relaxed": 1.07}, "barrier's_range_across_methods": {"eV": 0.01, "percent_of_their_mean": 1}, "zero-point_change_eV": -0.02, "rates": {"100 °C": {"prefactor_THz": 8.9, "log10_of_the_rate_per_second": {"r²SCAN": -1.6, "HSE06": -1.4, "DD-PBE0": -1.4, "HISS": -1.6, "HSE06, relaxed": -1.5}, "range_in_decades": 0.2, "H's_rate_over_D's": 1.2}, "250 °C": {"prefactor_THz": 8.5, "log10_of_the_rate_per_second": {"r²SCAN": 2.5, "HSE06": 2.7, "DD-PBE0": 2.7, "HISS": 2.6, "HSE06, relaxed": 2.6}, "range_in_decades": 0.1, "H's_rate_over_D's": 1.1}, "400 °C": {"prefactor_THz": 8.3, "log10_of_the_rate_per_second": {"r²SCAN": 4.8, "HSE06": 4.9, "DD-PBE0": 4.9, "HISS": 4.9, "HSE06, relaxed": 4.9}, "range_in_decades": 0.1, "H's_rate_over_D's": 1.1}}}]}], "note_on_the_runs": "A run of rough relaxations has up to four, with the time of all and the steps of the longest.", "run_times": ["rough r²SCAN relaxations of a search, in our DFT code, 10 runs (151 atoms): 293 to 1,491 s each on 4 vCPUs (AMD EPYC, Intel Xeon).", "rough r²SCAN bands, with their saddles and descents, in our DFT code, 30 runs (151 atoms): 58 to 3,559 s each on 8 vCPUs (AMD EPYC, Intel Xeon).", "rough r²SCAN bands, with their saddles and descents, in our DFT code, 13 runs (151 atoms): 156 to 3,196 s each on 4 vCPUs (AMD EPYC, Intel Xeon).", "a rough r²SCAN saddle and its descents, in our DFT code (151 atoms): 469 s on 4 vCPUs (Intel Xeon).", "r²SCAN saddle search and single point, in our DFT code, 6 runs (151 atoms): 157 to 871 s each on 8 vCPUs (AMD EPYC, Intel Xeon).", "single points in HSE06, DD-PBE0, HISS, with the search for lower states, in our DFT code, 10 runs (151 atoms): 34 to 99 s each on one H100.", "HSE06 saddle search and single point, in our DFT code, 5 runs (151 atoms): 25 to 53 s each on one H100.", "r²SCAN relaxation and single point, in our DFT code, 5 runs (151 atoms): 125 to 405 s each on 8 vCPUs (AMD EPYC, Intel Xeon).", "HSE06 relaxation and single point, in our DFT code, 5 runs (151 atoms): 20 to 32 s each on one H100.", "the whole cell's rough r²SCAN force constants, by finite differences, in our DFT code, 9 runs (151 atoms): 140 to 216 s each on one H100.", "single points in r²SCAN, HSE06, DD-PBE0, HISS, with the search for lower states, in our DFT code, 3 runs (151 atoms): 38 to 66 s each on one H100."]}